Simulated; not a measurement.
{"material": "P4₁32 Nb₃Al₂C(110) on I4₁/amd YSi₂(001)", "family": "joints between two conductors", "design": {"substrate": "YSi2", "film": "Nb3Al2C", "fit": 1}, "method": "One abrupt interface between two stoichiometric slabs in vacuum, at 0 K, with the film strained to the substrate. Indices are on the axes of each space group's standard setting. Each crystal was relaxed beforehand in r²SCAN+rVV10 in VASP. The learned potential PET-MAD ranked its faces and endings, and with D3 chose the arrangement, and but for magnetic metals and some other magnets set the film's thinning and inner displacements and each slab's far face, which DFT holds as they are. r²SCAN+rVV10 in our DFT code (PAW, 480 eV, dipole correction) relaxed up to 6 Å on each side of the interface, and the same atoms of each slab alone, for up to three pairs of endings. The values are those of the pair with the highest work of separation less the cost of its two cuts, which is the potential's less what the bare slabs gain in DFT.", "check_against_measurements": {"summary": "The works were compared with published values for 30 pairs. The 6 pairs of solid elements, whose values rest on estimated surface energies, were 0.27 J/m² off (root mean square), but the 24 of a metal on a carbide, nitride or boride, mostly measured as liquid drops and then raised by 28% (the median by which the solid metals' calculated surface energies exceed their liquids' measured surface tensions), were 1.3 J/m² too high on average, and their differences hardly beat predicting none (1.15 against 1.26 J/m²). The work functions of 41 faces, nearly all of elements, were 0.31 eV off, and 0.11 eV too low on average. Works between other compounds, and the distance, are unchecked. About a fifth of the library was added after this comparison: most of its magnets, ordered alloys and semimetals, every crystal of over 24 atoms, and those with Pr, Nd or a noble gas.", "properties": {"work of separation": {"bar": "missed, with an error in a change of 1.18 J/m², against a bar of 0.45 and 1.44 for predicting no change", "least_change_taken_as_resolved": "1.45 J/m²"}, "contact potential": {"bar": "missed, with an error in a change of 0.41 eV, against a bar of 0.30 and 0.82 for predicting no change", "least_change_taken_as_resolved": "0.45 eV"}}}, "warnings": ["Nothing tests how far the two crystals would react in time, or whether this interface could be grown. Other faces, endings or oxygen contents can give very different values."], "caution": "Some of these results are doubtful; see the notes after them.", "substrate": {"formula": "YSi2", "space_group": "I4_1/amd", "lattice_lengths_A": [3.953, 3.953, 14.593], "face": "(001)", "cells_in_the_ending": 1, "outer_planes_before_relaxing": "Si, Y at 1.2 Å, Si at 2.4 Å", "on_the_relaxed_bare_face": "each element's outermost atom lies at a depth of 0.0 Å for Si and 2.3 Å for Y", "bare_work_function_eV": 4.6}, "film": {"formula": "Nb3Al2C", "space_group": "P4_132", "lattice_lengths_A": [7.081, 7.081, 7.081], "face": "(110)", "cells_in_the_ending": 1, "outer_planes_before_relaxing": "Nb₂Al₂, Nb₂Al₂ at 1.0 Å, Al₂C at 1.8 Å, Nb₂ at 2.2 Å", "on_the_relaxed_bare_face": "each element's outermost atom lies at a depth of 0.0 Å for Al, 0.3 Å for Nb and 1.8 Å for C", "note": "The lattice lengths are the unstrained crystal's, and the bare levels the strained film's.", "bare_work_function_eV": 3.99}, "fit": "2 cells of Nb₃Al₂C(110) on 9 of YSi₂(001), with [1-1-1] along [010], in 140.6 Å² and 252 atoms; the film is strained by +2.5% and −3.3% in the plane and +0.3% along its normal", "values": {"work_of_separation_J_per_m2": 3.07, "shortest_distance_across_A": 2.36, "contact_potential_eV": -0.61}, "standard_errors": {}, "definitions": {"work_of_separation_J_per_m2": "The energy to part the interface into two relaxed slabs, with the film still strained.", "shortest_distance_across_A": "The shortest distance between an atom of the substrate and one of the film.", "contact_potential_eV": "The film's work function less the substrate's, on the bare faces that join."}, "search": ["the learned potential PET-MAD, with D3's dispersion, relaxed 30 placings of 3 pairs of endings, and has a work of separation of 3.20 J/m² for this one", "YSi₂ ends, before relaxing and in one cell of its face, in Si, Y at 1.2 Å, Si at 2.4 Å", "Nb₃Al₂C ends, before relaxing and in one cell of its face, in Nb₂Al₂, Nb₂Al₂ at 1.0 Å, Al₂C at 1.8 Å, Nb₂ at 2.2 Å", "Nb₃Al₂C is chiral, and the search may have laid it in either hand"], "other_endings": ["in the same DFT with Nb₃Al₂C ending in Al₂C, Nb₂ at 0.4 Å, Nb at 0.8 Å, Nb₂C₂ at 1.3 Å, which ranks 0.14 J/m² behind: contact potential −0.30 eV and work of separation 2.99 J/m², with a bare work function of 4.29 eV for Nb₃Al₂C and C–Si nearest across (its joined cell's furthest atom, of Si, moved 1.88 Å; less sure, for a rearranged joined cell and a rearranged bare slab)", "in the same DFT with Nb₃Al₂C ending in Nb₂Al₂, Al₂C at 0.8 Å, Nb₂ at 1.3 Å, Nb at 1.7 Å, which ranks 0.21 J/m² behind: contact potential −0.44 eV and work of separation 2.76 J/m², with a bare work function of 4.15 eV for Nb₃Al₂C and C–Si nearest across (its joined cell's furthest atom, of Si, moved 1.83 Å; less sure, for a rearranged joined cell, a rearranged bare slab and the start of a reaction or of mixing)"], "bonding": "shortest distance across 2.36 Å (Al–Si, the film's atom first); contacts within 1.17 times their covalent radii and 0.7 Å of both atoms' shortest: Al–Si 11.4 per nm² at 2.36–2.69 Å, Nb–Si 16.4 per nm² at 2.51–3.11 Å, Al–Y 0.7 per nm² at 3.07 Å, Nb–Y 1.4 per nm² at 3.14–3.28 Å", "structure": {"cell_A": [[-11.858, 0.0, 0.0], [-3.953, -11.858, 0.0], [0.0, 0.0, 43.2]], "symbols": "Si Y Si Si Y Si Si Y Si Si Y Si Si Y Si Si Y Si Si Y Si Si Y Si Si Y Si Si Y Si Si Y Si Si Y Si Si Y Si Si Y Si Si Y Si Si Y Si Si Y Si Si Y Si Si Y Si Si Y Si Si Y Si Si Y Si Si Y Si Si Y Si Si Y Si Si Y Si Si Y Si Si Y Si Si Y Si Si Y Si Si Y Si Si Y Si Si Y Si Si Y Si Si Y Si Si Y Si Al Al C Nb Nb Nb Nb Nb C C Nb Nb Nb Al Al C Al Al Nb Nb Nb Nb Al Al Al Al C Nb Nb Nb Nb Nb C C Nb Nb Nb Al Al C Al Al Nb Nb Nb Nb Al Al Al Al C Nb Nb Nb Nb Nb C C Nb Nb Nb Al Al C Al Al Nb Nb Nb Nb Al Al Al Al C Nb Nb Nb Nb Nb C C Nb Nb Nb Al Al C Al Al Nb Nb Nb Nb Al Al Al Al C Nb Nb Nb Nb Nb C C Nb Nb Nb Al Al C Al Al Nb Nb Nb Nb Al Al Al Al C Nb Nb Nb Nb Nb C C Nb Nb Nb Al Al C Al Al Nb Nb Nb Nb Al Al", "substrate_atoms": 108, "positions_from_the_learned_potential_A": [[-9.88, -7.91, 7.32], [-11.85, -5.93, 8.41], [-9.88, -7.91, 9.6], [-9.88, -5.93, 10.85], [-11.86, -7.91, 12.04], [-9.88, -5.93, 13.16], [-11.86, -5.93, 14.41], [-9.87, -7.91, 15.52], [-11.95, -5.81, 16.71], [-11.94, -7.87, 17.73], [-9.91, -5.92, 18.9], [-8.06, -1.83, 21.12], [-9.88, -3.96, 7.32], [-11.85, -1.98, 8.41], [-9.88, -3.96, 9.6], [-9.88, -1.98, 10.85], [-11.86, -3.95, 12.04], [-9.88, -1.98, 13.16], [-11.86, -1.98, 14.41], [-9.87, -3.96, 15.53], [-11.85, -2.08, 16.75], [-11.97, -3.99, 18.19], [-9.87, -2.16, 18.98], [-10.11, -11.5, 20.76], [-5.93, -7.91, 7.32], [-7.9, -5.93, 8.41], [-5.93, -7.91, 9.6], [-5.93, -5.93, 10.85], [-7.91, -7.91, 12.04], [-5.93, -5.93, 13.16], [-7.91, -5.93, 14.41], [-5.9, -7.89, 15.58], [-7.89, -5.97, 16.73], [-7.83, -7.94, 18.08], [-5.99, -6.03, 19.05], [-4.91, -4.41, 21.13], [-5.93, -3.96, 7.32], [-7.9, -1.98, 8.41], [-5.93, -3.96, 9.6], [-5.93, -1.98, 10.85], [-7.91, -3.95, 12.04], [-5.93, -1.98, 13.16], [-7.91, -1.98, 14.41], [-5.92, -3.96, 15.59], [-7.9, -1.98, 16.75], [-7.89, -4.01, 18.02], [-5.96, -2.03, 18.98], [-3.46, -0.26, 21.16], [-5.93, -0.01, 7.32], [-11.85, -9.88, 8.41], [-5.93, -0.0, 9.6], [-9.88, -9.88, 10.85], [-7.91, -0.0, 12.04], [-9.88, -9.88, 13.16], [-11.86, -9.88, 14.41], [-5.93, -0.0, 15.59], [-11.94, -9.98, 16.7], [-7.95, -0.03, 18.13], [-9.93, -9.72, 18.71], [-8.01, -8.64, 20.96], [-13.83, -7.91, 7.32], [-3.95, -5.93, 8.41], [-13.83, -7.91, 9.6], [-13.83, -5.93, 10.85], [-3.95, -7.91, 12.04], [-13.83, -5.93, 13.16], [-3.95, -5.93, 14.41], [-13.87, -7.89, 15.5], [-3.93, -5.92, 16.81], [-3.92, -7.85, 18.21], [-2.18, -5.68, 19.57], [-12.13, -3.13, 20.98], [-1.97, -3.96, 7.32], [-3.95, -1.98, 8.41], [-1.97, -3.96, 9.6], [-1.97, -1.98, 10.85], [-3.95, -3.95, 12.04], [-1.98, -1.98, 13.16], [-3.95, -1.98, 14.41], [-2.02, -3.94, 15.55], [-3.95, -1.94, 16.76], [-3.97, -3.93, 18.09], [-1.94, -1.85, 18.96], [-11.37, -0.15, 20.12], [-1.97, -0.01, 7.32], [-7.9, -9.88, 8.41], [-1.97, -0.0, 9.6], [-5.93, -9.88, 10.85], [-3.95, -0.0, 12.04], [-5.93, -9.88, 13.16], [-7.91, -9.88, 14.41], [-5.91, -11.86, 15.58], [-7.82, -9.89, 16.74], [-7.92, -11.81, 18.12], [-5.85, -10.0, 19.3], [-4.12, -7.78, 20.92], [-9.88, -0.01, 7.32], [-3.95, -9.88, 8.41], [-9.88, -0.0, 9.6], [-13.83, -9.88, 10.85], [-11.86, -0.0, 12.04], [-13.83, -9.88, 13.16], [-3.95, -9.88, 14.41], [-9.9, -0.02, 15.54], [-3.95, -9.78, 16.79], [-11.81, -0.0, 17.86], [-13.78, -9.78, 19.05], [-11.87, -7.71, 20.02], [-7.28, -3.0, 35.88], [-9.01, -7.78, 35.88], [-2.21, -5.39, 35.84], [-4.16, -6.24, 35.44], [-8.16, -10.48, 35.44], [-6.16, -8.35, 35.09], [-5.55, -1.17, 34.72], [-2.83, -3.69, 34.72], [-6.14, -6.1, 34.8], [-10.14, -4.68, 34.8], [-8.14, -5.4, 34.34], [-10.77, -6.63, 33.87], [-5.51, -4.17, 33.87], [-8.48, -8.37, 33.45], [-7.8, -2.42, 33.45], [-4.19, -2.43, 33.57], [-12.85, -4.95, 32.75], [-3.42, -5.83, 32.76], [-10.11, -3.93, 32.63], [-6.16, -6.86, 32.63], [-2.87, -2.94, 31.81], [-5.5, -1.92, 31.82], [-8.9, -6.45, 31.71], [-7.38, -4.33, 31.7], [-11.32, -6.04, 30.97], [-4.95, -4.75, 30.97], [-6.17, -8.36, 30.99], [-8.14, -9.15, 30.59], [-4.19, -7.57, 30.59], [-2.21, -5.39, 30.17], [-9.48, -4.17, 29.73], [-6.8, -6.62, 29.73], [-2.21, -3.19, 29.72], [-6.16, -1.67, 29.72], [-4.19, -2.43, 29.25], [-6.8, -3.67, 28.88], [-9.48, -7.12, 28.88], [-4.53, -5.4, 28.47], [-11.75, -5.39, 28.47], [-8.14, -5.4, 28.48], [-4.95, -7.93, 27.76], [-7.38, -8.79, 27.76], [-6.16, -0.96, 27.62], [-2.21, -3.89, 27.62], [-6.79, -5.9, 26.79], [-9.48, -4.89, 26.79], [-4.94, -3.51, 26.68], [-3.43, -1.35, 26.7], [-7.36, -3.1, 26.0], [-8.91, -7.7, 25.98], [-2.19, -5.42, 25.98], [-4.18, -6.18, 25.55], [-8.15, -10.53, 25.61], [-6.17, -8.34, 25.15], [-5.57, -1.19, 24.76], [-2.79, -3.69, 24.71], [-6.17, -6.17, 24.64], [-10.11, -4.62, 24.65], [-8.13, -5.38, 24.21], [-10.74, -6.62, 23.91], [-5.5, -4.19, 23.89], [-8.47, -8.31, 23.49], [-7.8, -2.49, 23.54], [-4.15, -2.45, 23.6], [-8.91, -10.9, 22.92], [-3.39, -5.76, 22.72], [-10.13, -3.89, 22.54], [-6.14, -6.84, 22.52], [-2.85, -2.92, 21.89], [-5.48, -1.83, 22.02], [-8.99, -6.41, 21.75], [-7.38, -4.3, 21.62], [-3.32, -8.93, 35.88], [-1.1, -1.85, 35.88], [-10.11, -11.32, 35.84], [-8.12, -0.31, 35.44], [-12.12, -4.55, 35.44], [-10.12, -2.42, 35.09], [-13.45, -7.1, 34.72], [-10.73, -9.62, 34.72], [-10.09, -0.18, 34.8], [-6.18, -10.61, 34.8], [-4.18, -11.33, 34.34], [-2.86, -0.7, 33.87], [-13.41, -10.09, 33.87], [-12.43, -2.44, 33.45], [-3.85, -8.35, 33.45], [-12.09, -8.36, 33.57], [-8.9, -10.88, 32.75], [-11.33, -11.76, 32.76], [-6.16, -9.86, 32.63], [-10.11, -0.93, 32.63], [-10.78, -8.87, 31.81], [-13.4, -7.85, 31.82], [-0.99, -0.52, 31.71], [-3.43, -10.26, 31.7], [-3.42, -0.11, 30.97], [-12.86, -10.68, 30.97], [-10.12, -2.43, 30.99], [-12.09, -3.22, 30.59], [-8.14, -1.64, 30.59], [-10.12, -11.32, 30.17], [-5.52, -10.1, 29.73], [-10.75, -0.69, 29.73], [-10.12, -9.12, 29.72], [-14.07, -7.6, 29.72], [-12.09, -8.36, 29.25], [-14.71, -9.6, 28.88], [-1.57, -1.19, 28.88], [-12.44, -11.33, 28.47], [-7.8, -11.32, 28.47], [-4.19, -11.33, 28.48], [-8.9, -2.0, 27.76], [-11.33, -2.86, 27.76], [-14.07, -6.89, 27.62], [-10.12, -9.82, 27.62], [-14.71, -11.83, 26.8], [-5.53, -10.82, 26.81], [-12.85, -9.43, 26.67], [-11.33, -7.29, 26.68], [-3.42, -9.01, 25.98], [-1.01, -1.77, 25.98], [-10.14, -11.31, 26.0], [-8.17, -0.26, 25.58], [-12.08, -4.6, 25.56], [-10.11, -2.44, 25.14], [-13.41, -7.14, 24.71], [-10.77, -9.57, 24.73], [-10.15, -0.26, 24.65], [-6.17, -10.53, 24.7], [-4.2, -11.3, 24.24], [-2.88, -0.68, 23.92], [-13.46, -10.1, 23.89], [-12.41, -2.44, 23.51], [-3.89, -8.33, 23.53], [-12.06, -8.4, 23.39], [-12.79, -5.04, 22.67], [-11.43, -11.73, 22.85], [-6.27, -9.86, 22.64], [-10.11, -0.94, 22.54], [-10.67, -9.03, 21.82], [-13.5, -7.86, 21.92], [-1.13, -0.53, 21.83], [-3.46, -10.16, 21.75]], "relaxed_positions_A": [[-9.88, -7.91, 7.32], [-11.85, -5.93, 8.41], [-9.88, -7.91, 9.6], [-9.88, -5.93, 10.85], [-11.86, -7.91, 12.04], [-9.88, -5.93, 13.16], [-11.86, -5.93, 14.41], [-9.88, -7.9, 15.52], [-11.96, -5.79, 16.73], [-11.95, -7.85, 17.76], [-9.94, -5.91, 18.91], [-8.12, -1.97, 21.17], [-9.88, -3.96, 7.32], [-11.85, -1.98, 8.41], [-9.88, -3.96, 9.6], [-9.88, -1.98, 10.85], [-11.86, -3.95, 12.04], [-9.88, -1.98, 13.16], [-11.86, -1.98, 14.41], [-9.88, -3.96, 15.54], [-11.85, -2.05, 16.74], [-11.95, -3.94, 18.23], [-9.87, -2.07, 18.93], [-10.04, -11.5, 20.82], [-5.93, -7.91, 7.32], [-7.9, -5.93, 8.41], [-5.93, -7.91, 9.6], [-5.93, -5.93, 10.85], [-7.91, -7.91, 12.04], [-5.93, -5.93, 13.16], [-7.91, -5.93, 14.41], [-5.88, -7.9, 15.61], [-7.91, -5.97, 16.74], [-7.86, -7.91, 18.11], [-5.96, -6.0, 19.02], [-4.95, -4.38, 21.15], [-5.93, -3.96, 7.32], [-7.9, -1.98, 8.41], [-5.93, -3.96, 9.6], [-5.93, -1.98, 10.85], [-7.91, -3.95, 12.04], [-5.93, -1.98, 13.16], [-7.91, -1.98, 14.41], [-5.9, -3.97, 15.58], [-7.89, -2.0, 16.73], [-7.9, -4.01, 18.03], [-5.96, -2.01, 18.96], [-3.48, -0.3, 21.2], [-5.93, -0.01, 7.32], [-11.85, -9.88, 8.41], [-5.93, -0.0, 9.6], [-9.88, -9.88, 10.85], [-7.91, -0.0, 12.04], [-9.88, -9.88, 13.16], [-11.86, -9.88, 14.41], [-5.91, 0.0, 15.55], [-11.93, -9.94, 16.68], [-7.92, -0.01, 18.04], [-9.94, -9.73, 18.72], [-8.01, -8.7, 21.04], [-13.83, -7.91, 7.32], [-3.95, -5.93, 8.41], [-13.83, -7.91, 9.6], [-13.83, -5.93, 10.85], [-3.95, -7.91, 12.04], [-13.83, -5.93, 13.16], [-3.95, -5.93, 14.41], [-13.88, -7.88, 15.53], [-3.9, -5.92, 16.84], [-3.91, -7.85, 18.3], [-2.11, -5.7, 19.51], [-12.15, -3.25, 20.97], [-1.97, -3.96, 7.32], [-3.95, -1.98, 8.41], [-1.97, -3.96, 9.6], [-1.97, -1.98, 10.85], [-3.95, -3.95, 12.04], [-1.98, -1.98, 13.16], [-3.95, -1.98, 14.41], [-2.01, -3.93, 15.55], [-3.94, -1.93, 16.77], [-3.95, -3.92, 18.11], [-1.93, -1.82, 18.96], [-11.4, -0.12, 20.15], [-1.97, -0.01, 7.32], [-7.9, -9.88, 8.41], [-1.97, -0.0, 9.6], [-5.93, -9.88, 10.85], [-3.95, -0.0, 12.04], [-5.93, -9.88, 13.16], [-7.91, -9.88, 14.41], [-5.91, -11.85, 15.56], [-7.81, -9.89, 16.76], [-7.93, -11.81, 18.13], [-5.85, -9.99, 19.31], [-4.18, -7.79, 20.97], [-9.88, -0.01, 7.32], [-3.95, -9.88, 8.41], [-9.88, -0.0, 9.6], [-13.83, -9.88, 10.85], [-11.86, -0.0, 12.04], [-13.83, -9.88, 13.16], [-3.95, -9.88, 14.41], [-9.9, -0.01, 15.51], [-3.95, -9.75, 16.8], [-11.81, 0.03, 17.85], [-13.77, -9.82, 19.04], [-11.88, -7.76, 20.06], [-7.28, -3.04, 35.94], [-9.01, -7.81, 35.93], [-2.21, -5.42, 35.89], [-4.16, -6.27, 35.5], [-8.17, -10.51, 35.49], [-6.16, -8.38, 35.15], [-5.55, -1.2, 34.77], [-2.83, -3.72, 34.78], [-6.14, -6.14, 34.85], [-10.14, -4.71, 34.85], [-8.14, -5.43, 34.4], [-10.77, -6.66, 33.93], [-5.51, -4.2, 33.93], [-8.48, -8.4, 33.51], [-7.8, -2.45, 33.51], [-4.19, -2.46, 33.62], [-12.85, -4.99, 32.81], [-3.42, -5.86, 32.81], [-10.12, -3.96, 32.68], [-6.16, -6.89, 32.68], [-2.88, -2.97, 31.87], [-5.5, -1.95, 31.87], [-8.9, -6.48, 31.76], [-7.38, -4.36, 31.76], [-11.32, -6.07, 31.02], [-4.96, -4.78, 31.02], [-6.17, -8.39, 31.04], [-8.14, -9.18, 30.64], [-4.19, -7.6, 30.64], [-2.21, -5.42, 30.22], [-9.48, -4.2, 29.79], [-6.8, -6.65, 29.78], [-2.21, -3.22, 29.77], [-6.16, -1.7, 29.77], [-4.19, -2.46, 29.31], [-6.8, -3.7, 28.94], [-9.48, -7.15, 28.94], [-4.53, -5.43, 28.52], [-11.75, -5.42, 28.53], [-8.14, -5.43, 28.53], [-4.95, -7.96, 27.82], [-7.38, -8.82, 27.82], [-6.16, -0.99, 27.68], [-2.22, -3.93, 27.67], [-6.79, -5.93, 26.84], [-9.49, -4.92, 26.84], [-4.93, -3.54, 26.74], [-3.42, -1.39, 26.75], [-7.37, -3.13, 26.05], [-8.91, -7.72, 26.04], [-2.2, -5.44, 26.01], [-4.17, -6.22, 25.6], [-8.15, -10.54, 25.65], [-6.17, -8.36, 25.2], [-5.55, -1.24, 24.82], [-2.82, -3.71, 24.77], [-6.16, -6.2, 24.69], [-10.13, -4.64, 24.67], [-8.14, -5.41, 24.25], [-10.76, -6.64, 23.94], [-5.5, -4.22, 23.92], [-8.48, -8.34, 23.56], [-7.79, -2.5, 23.6], [-4.16, -2.47, 23.61], [-8.88, -10.91, 22.97], [-3.43, -5.8, 22.72], [-10.11, -3.9, 22.54], [-6.17, -6.87, 22.56], [-2.86, -2.92, 21.9], [-5.54, -1.86, 22.06], [-8.99, -6.45, 21.78], [-7.39, -4.35, 21.72], [-3.32, -8.96, 35.94], [-1.1, -1.88, 35.93], [-10.12, -11.35, 35.89], [-8.12, -0.34, 35.5], [-12.12, -4.58, 35.49], [-10.12, -2.46, 35.15], [-13.45, -7.13, 34.77], [-10.74, -9.65, 34.78], [-10.09, -0.21, 34.85], [-6.19, -10.64, 34.85], [-4.19, -11.36, 34.4], [-2.86, -0.73, 33.93], [-13.42, -10.13, 33.93], [-12.43, -2.47, 33.51], [-3.85, -8.38, 33.51], [-12.09, -8.39, 33.62], [-8.9, -10.91, 32.81], [-11.33, -11.79, 32.81], [-6.16, -9.89, 32.68], [-10.11, -0.96, 32.68], [-10.78, -8.9, 31.87], [-13.41, -7.88, 31.87], [-0.99, -0.55, 31.76], [-3.43, -10.29, 31.76], [-3.42, -0.14, 31.02], [-12.86, -10.71, 31.02], [-10.12, -2.46, 31.04], [-12.09, -3.25, 30.64], [-8.15, -1.68, 30.64], [-10.12, -11.35, 30.22], [-5.52, -10.13, 29.79], [-10.75, -0.72, 29.78], [-10.12, -9.15, 29.77], [-14.07, -7.63, 29.77], [-12.09, -8.39, 29.31], [-14.71, -9.63, 28.94], [-1.57, -1.23, 28.94], [-12.44, -11.36, 28.52], [-7.8, -11.35, 28.53], [-4.19, -11.36, 28.53], [-8.9, -2.03, 27.82], [-11.33, -2.89, 27.82], [-14.07, -6.92, 27.68], [-10.12, -9.85, 27.67], [-14.71, -11.87, 26.84], [-5.53, -10.84, 26.86], [-12.85, -9.46, 26.72], [-11.34, -7.31, 26.73], [-3.42, -9.04, 26.03], [-1.0, -1.81, 26.01], [-10.13, -11.34, 26.03], [-8.16, -0.3, 25.62], [-12.09, -4.62, 25.6], [-10.11, -2.47, 25.18], [-13.4, -7.17, 24.77], [-10.78, -9.6, 24.78], [-10.15, -0.29, 24.7], [-6.16, -10.57, 24.76], [-4.2, -11.33, 24.26], [-2.86, -0.71, 23.95], [-13.45, -10.13, 23.89], [-12.42, -2.49, 23.52], [-3.89, -8.35, 23.58], [-12.06, -8.43, 23.43], [-12.79, -5.09, 22.66], [-11.42, -11.76, 22.87], [-6.25, -9.89, 22.68], [-10.08, -0.93, 22.59], [-10.66, -9.05, 21.87], [-13.5, -7.87, 21.97], [-1.13, -0.58, 21.84], [-3.46, -10.16, 21.78]], "largest_force_eV_per_A": 0.029}, "notes_on_the_results": {"warnings": ["The joined cell has rearranged, moving an atom of Si in YSi₂ by 2.1 Å, and another search could end elsewhere.", "The crystals have begun to react or mix, and the values include that. These atoms have lost at least half of their shortest bonds to their own crystal, and are bonded to the other: 2 Si of YSi₂ (from Si to Al).", "Alone, the slab of YSi₂ has rearranged, moving an atom of Si by 2.3 Å, much as in the joined cell. Its bare levels are that slab's, and the work is measured against it."]}, "run_times": ["structure search with the learned potential PET-MAD and D3 (252 atoms): 482 s on 16 vCPUs (AMD EPYC).", "r²SCAN+rVV10 relaxation of a slab in our DFT code, 7 runs (108 to 252 atoms): 91 to 1,349 s each on 16 vCPUs (AMD EPYC, Intel Xeon).", "r²SCAN+rVV10 single point of a slab in our DFT code, 3 runs (252 atoms): 429 to 492 s each on 60 vCPUs (Intel Xeon).", "r²SCAN+rVV10 single point of a slab in our DFT code, 4 runs (108 to 144 atoms): 156 to 307 s each on 16 vCPUs (AMD EPYC)."]}